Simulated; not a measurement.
{"formula": "Sc5Ga2As2", "space_group": "Cmce", "property": "electric field gradients and quadrupole couplings", "method": {"name": "r²SCAN", "program": "dft", "known_error": "In our tests on 74 crystals, none a known magnet or with a U, 83 quadrupole couplings lay typically 10% from the measured ones, but small ones can be far off, and in four salts with nearly degenerate d orbitals Fe's Mössbauer splittings were mostly 1.6 to 3 times too large."}, "notes": ["The gradients are for atoms at rest. Vzz is the tensor's principal value of largest size. A coupling is the size of eQVzz/h, for the isotope's tabulated quadrupole moment Q (Stone, IAEA, INDC(NDS)-0833, 2021). A site's number counts its element's sites in the structure's order.", "The gradients are those of the magnetic state, whose order, uneven filling of the orbitals or slight distortion can give a site a gradient or an asymmetry that the structure's symmetry forbids. Where it makes a site's atoms differ, the largest is given. An NQR line leaves out the hyperfine field of that order, which would split it."], "caution": "Some of these results are doubtful; see the notes after them.", "values": {"sites": {"Sc1": {"Vzz_1e21_V_per_m2": 2.49, "asymmetry": 0.11, "isotope": "45Sc", "quadrupole_coupling_size_MHz": 13.3, "highest_NQR_line_MHz": 2.84}, "Sc2": {"Vzz_1e21_V_per_m2": 1.08, "asymmetry": 0.53, "isotope": "45Sc", "quadrupole_coupling_size_MHz": 5.74, "highest_NQR_line_MHz": 1.19}, "Ga": {"Vzz_1e21_V_per_m2": 4.87, "asymmetry": 0.11, "isotope": "69Ga", "quadrupole_coupling_size_MHz": 20.1, "highest_NQR_line_MHz": 10.1}, "As": {"Vzz_1e21_V_per_m2": 1.34, "asymmetry": 0.42, "Vzz_axis": "at 90° to its shortest bond (to Sc)", "isotope": "75As", "quadrupole_coupling_size_MHz": 10.1, "highest_NQR_line_MHz": 5.18}}}, "structure": {"cell": {"a": 13.852, "b": 7.206, "c": 7.217}, "sites": [["Sc", "4a", 0, 0, 0], ["Sc", "16g", 0.1376, 0.1698, 0.3346], ["Ga", "8f", 0, 0.1264, 0.6259], ["As", "8d", 0.202, 0, 0]], "relaxed_in": "r²SCAN", "starting_structure": "a guess, made by putting other elements into another crystal's structure, and relaxing or resizing it with learned potentials"}, "ground_state": {"method": "r²SCAN", "program": "dft", "energy_above_hull_meV_per_atom": 0, "magnetic_order": "ferromagnetic", "kind_of_order_is_decided_in_this_method": false}, "notes_on_the_results": {"notes": ["By Löwdin's projections, As's p orbital along the axis of Vzz holds 1.38 electrons, and the two across it 1.39 each on average. These counts move charge from anions to cations, so they compare only between sites with like neighbours, and to about 0.03 electron. In our tests an imbalance of under 0.2 electron followed the gradient poorly.", "At Sc1, Sc2 and Ga, a coarser mesh of k-points may change the gradient by up to a quarter, or by 0.04 × 10²¹ V/m² where it is small.", "The remaining notes are on the crystal's structure and ground state.", "The magnetic order is undecided, since the lowest states are too close to rank with confidence. DFT often gives a metal weak moments that the real one lacks, so this one's may not be real."]}, "run_times": {"this_property": ["r²SCAN single point with electric field gradients, 2 runs (18 atoms, spin-polarised): 68 s (300 k-points) and 90 s (560 k-points) on 16 vCPUs (AMD EPYC).", "r²SCAN single point (18 atoms, 300 k-points, spin-polarised): 75 s on 16 vCPUs (AMD EPYC).", "Together these used 62 vCPU-minutes."]}}